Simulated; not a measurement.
{"formula": "Ti2Mo6Al", "space_group": "C2/m", "property": "plasma frequency and Fermi velocity", "method": {"name": "r²SCAN", "program": "The DFT code and BoltzTraP2 26.3.1", "known_error": "In our tests on 28 metals, its plasma frequencies missed the measured ones by 13% in the median and were mostly too high, most of all in the magnets Fe and FeSn, at 1.7 and 2.6 times the measured."}, "notes": ["BoltzTraP2 interpolated the bands from 1152 irreducible k-points. The sums over the Fermi surface are at 300 K, without spin–orbit coupling. The plasma frequency is Drude's, unscreened. All electrons are taken to have one mean free path λ, which isn't calculated. Correlations that make electrons heavier are left out."], "values": {"plasma_frequency_eV": 3.04, "rms_fermi_velocity_1e5_m_per_s": 2.96, "resistivity_times_mean_free_path_1e-16_ohm_m2": 16.8, "lowest_plasma_frequency_eV": 2.84, "highest_plasma_frequency_eV": 3.23, "resistivity_times_mean_free_path_along_best_axis_1e-16_ohm_m2": 14.9, "resistivity_times_mean_free_path_along_worst_axis_1e-16_ohm_m2": 19.4}, "structure": {"cell": {"a": 13.148, "b": 4.431, "c": 5.194, "beta": 111.71}, "sites": [["Ti", "4i", 0.1155, 0, 0.5703], ["Mo", "4i", 0.2249, 0, 0.1264], ["Mo", "4i", 0.3358, 0, 0.6766], ["Mo", "4i", 0.4487, 0, 0.2372], ["Al", "2a", 0, 0, 0]], "relaxed_in": "r²SCAN", "starting_structure": "a calculated one from the Alexandria database"}, "ground_state": {"method": "r²SCAN", "program": "dft", "energy_above_hull_meV_per_atom": 85, "magnetic_order": "none"}, "notes_on_the_results": {"notes": ["The plasma frequency is 3.23 eV along b, 3.04 at 16° from the normal to the bc plane and 2.84 at 16° from c, with a root mean square of 3.04. On their own k-mesh, these sums have 0.63 states per eV and atom at the Fermi level.", "The resistivity times λ is 14.9 × 10⁻¹⁶ Ω m² along b, 16.8 at 21° from [101] and 19.4 at 23° from c, with a harmonic mean of 16.8."]}, "run_times": {"this_property": ["r²SCAN single point with band energies, 5 runs (9 atoms, 320 k-points): from 9 s (bands at 164 k-points) to 25 s (bands at 429 k-points) on 16 vCPUs, summing to 83 s.", "BoltzTraP2, band interpolation and Boltzmann transport, 3 runs (9 atoms): from 4 s (6 bands, 164 irreducible k-points) to 9 s (7 bands, 1,152 irreducible k-points) on 4 vCPUs (AMD EPYC), summing to 17 s.", "Together these used 23 vCPU-minutes."]}}